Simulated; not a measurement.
{"formula": "LaZn2", "space_group": "P6_3/mmc", "property": "relaxed structure and formation energy", "method": {"name": "r²SCAN", "program": "dft", "known_error": "On alloys and other crystals with few anions or none in our tests, it missed measured formation enthalpies by 0.05 eV per atom and volumes by 1.5% on average. Its competing phases and elements may have used any of our builds. Put on one zero, their energies agreed within 0.13 meV per atom in nine of ten, but about one magnetic run in fifty ended in another state."}, "notes": ["A learned potential took the relaxation's first steps, and DFT finished it. No distortion of lower symmetry was looked for, except any that an order of spins or orbitals brings, so the crystal may be unstable against one.", "The hull is built from a list of measured and predicted phases of these elements, in the same method. Most of those were relaxed by a learned potential and then loosely by DFT, which in a few left the potential's cell as it was.", "The states at the Fermi level are averaged over about 0.1 eV.", "A label such as Zn1 counts that element's sites, in the structure's order.", "The formation energy is relative to double hcp La and hcp Zn."], "structure": {"cell": {"a": 5.769, "c": 8.674}, "sites": [["La", "4f", "1/3", "2/3", 0.0524], ["Zn", "2a", 0, 0, 0], ["Zn", "6h", 0.8414, 0.6828, 0.25]], "relaxed_in": "r²SCAN", "before_relaxation": {"source": "a calculated one from the Alexandria database", "space_group": "P6_3/mmc", "cell": {"a": 5.776, "c": 8.837}, "sites": [["La", "4f", "1/3", "2/3", 0.0523], ["Zn", "2a", 0, 0, 0], ["Zn", "6h", 0.8376, 0.6752, 0.25]]}}, "values": {"formation_energy_eV_per_atom": -0.351, "energy_above_hull_meV_per_atom": 50, "cohesive_energy_eV_per_atom": 2.64, "band_gap_eV": 0.0, "states_at_fermi_level_per_eV_per_atom": 0.45, "unenhanced_sommerfeld_coefficient_mJ_per_K2_per_mol_of_atoms": 1.07, "density_g_per_cm3": 7.17, "volume_Å3_per_atom": 20.83, "magnetic_order": "none", "dimensions_of_bonding": 3, "is_polar": false, "nearest_neighbours_Å": {"Zn–Zn": 2.69, "La–Zn": 3.15}, "neighbours": {"La": "12 Zn (3 at 3.15 and 9 at 3.36 Å) and 4 La (1 at 3.43 and 3 at 3.45 Å)", "Zn1": "6 Zn at 2.69 Å and 6 La at 3.36 Å [icosahedron]", "Zn2": "6 Zn (2 at 2.69, 2 at 2.74 and 2 at 3.02 Å) and 6 La (2 at 3.15 and 4 at 3.36 Å) [icosahedron]"}, "lowest_mixture_of_other_formulas": [{"formula": "LaZn4", "space_group": "Cmcm", "share_of_atoms": 0.556, "formation_energy_eV_per_atom": -0.372, "structure_is_from": "the Materials Project"}, {"formula": "LaZn", "space_group": "Pm-3m", "share_of_atoms": 0.444, "formation_energy_eV_per_atom": -0.329, "structure_is_from": "the Materials Project"}], "energy_above_that_mixture_meV_per_atom": 2}, "measured": ["Measured on LaZn2 (Imma): formation enthalpy -101 kJ/mol (give or take 0.061, at 298 K, by solution calorimetry in tin).", "Measured on LaZn2 (Imma): formation enthalpy -101.1 kJ/mol (powder, 298 K, solution calorimetry in liquid tin).", "Measured on LaZn2 (Imma): formation enthalpy -101.1 kJ/mol, or -0.3493 eV/atom (powder, 298 K, solution calorimetry in liquid tin).", "Measured on LaZn2 (Imma): volume 23.00 Å³/atom (diffraction)."], "notes_on_the_results": {"notes": ["The crystal lies 50 meV per atom above another structure of this formula, one from the Materials Project in space group Imma. That structure has a formation energy of −0.400 eV per atom and 22.2 Å³ per atom, and is listed with 6 atoms in its primitive cell. On its own mesh of k-points, that structure's gap is zero in r²SCAN. The Materials Project or the COD lists a sample in that space group.", "The relaxed crystal is itself among the listed phases, one built by analogy with a form of LaMg₂.", "No lower state came from starting with parallel or opposed spins."]}, "run_times": {"relaxation_and_ground_state": ["The learned potential PET-MAD, first guess at the structure, which DFT may not use (12 atoms): 10 s on 4 vCPUs (Intel Xeon).", "r²SCAN single point, 9 runs (12 atoms): from 10 s (144 k-points, light settings) to 34 s (486 k-points) on 4 vCPUs (Intel Xeon), summing to 3.6 min.", "r²SCAN single point, 2 runs (24 atoms, 72 k-points, spin-polarised, light settings): 13 to 22 s each on 16 vCPUs (Intel Xeon).", "r²SCAN relaxation, 2 runs (12 atoms): 6 s (486 k-points, 5 steps) and 13 s (245 k-points, 6 steps) on 16 vCPUs.", "r²SCAN single point with band energies (12 atoms, 245 k-points, bands at 95 k-points): 14 s on 16 vCPUs (Intel Xeon).", "Together these used 33 vCPU-minutes."]}}